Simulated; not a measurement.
{"formula": "UIrSi3", "space_group": "I4mm", "property": "surface energy and work function", "of": {"face": "(1 0 1)", "terminations": ["half a plane of U, with Si at 1.03 Å beneath it as cut", "half a plane of U, with Si at 0.87 Å beneath it as cut"]}, "method": {"name": "r²SCAN on a slab", "program": "dft", "known_error": "In our r²SCAN tests on four faces of Fe and Ni, work functions were 0.25 to 1.0 eV too low, and Fe's mean surface energy matched measurement; other magnets' are untested."}, "notes": ["The slab was started in the crystal's magnetic order, and no other was tried at the face.", "Its f electrons can settle in other orbitals than the crystal's, which isn't checked directly. In our tests that moved a metal's surface energy by about 0.1 J/m², and made an oxide's far too high.", "The surface stress is rough: in our test on one face of a metal, it went from 0.8 to 1.9 N/m with the mesh and the thickness.", "The moments are sizes, for each element's outermost atoms, however deep those lie. Each is within a sphere whose radius is about 0.4 of its atom's shortest bond, so a change in that bond at the face changes the value by that alone.", "The cut leaves half of one plane on each side, and a face that ends in a whole plane can have very different values.", "The cut breaks 26.9 U–Si (3.06 to 3.37 Å), 11.2 U–Ir (3.32 to 3.38 Å), 4.5 Ir–Si (2.37 Å) and 4.5 Si–Si (2.54 Å) bonds per nm², for the two new faces together.", "The slab's two sides differ, so its energy and stress are their means, and any pair of numbers is in the order of the terminations.", "The slab is bare and stoichiometric. A learned potential (PET-OMat) chose its cut and starting positions, from which r²SCAN relaxed it, with its middle held. A reconstruction may have been missed, and no other thickness was tried.", "The values leave out spin–orbit coupling.", "The remaining notes are on the crystal's structure and ground state.", "A partly filled 5f shell has several states in r²SCAN, and a calculation can end in one that is up to 0.1 eV per atom above the lowest, with another gap and another ranking of the magnetic orders. In our tests, r²SCAN's volumes for metals with moments on uranium ran from 4% too small to 7% too large.", "DFT can miss strong correlation in the 5f bands of uranium, so the real states at the Fermi level may be quite different.", "r²SCAN can give a metal moments that are too large, or that the real one lacks, and can choose the wrong order."], "caution": "Some of these results are doubtful; see the notes after them.", "structure": {"cell": {"a": 4.18, "c": 9.813}, "sites": [["U", "2a", 0, 0, 0], ["Ir", "2a", 0, 0, 0.3444], ["Si", "2a", 0, 0, 0.5837], ["Si", "4b", 0, 0.5, 0.2321]], "relaxed_in": "r²SCAN", "starting_structure": "a calculated one from the Materials Project", "slab": {"atoms": 40, "thickness_A": 15.4, "surface_cell": {"a": 4.17, "b": 10.68, "gamma": 90.0}}}, "values": {"mean_surface_energy_J_per_m2": 1.6, "work_function_eV": [3.44, 3.45], "mean_tensile_surface_stress_averaged_over_directions_N_per_m": 1.6, "outer_atoms_move_out_from_slab_middle_A": [{"U": -0.44}, {"U": -0.34}], "moment_within_spheres_of_topmost_atoms_μB": [{"U": 2.58}, {"U": 2.39}], "their_moment_within_spheres_in_the_crystal_μB": [{"U": 2.37}, {"U": 2.37}]}, "ground_state": {"method": "r²SCAN", "program": "dft", "energy_above_hull_meV_per_atom": 0, "magnetic_order": "antiferromagnetic"}, "notes_on_the_results": {"notes": ["Those differ slightly, which adds to the error of any difference between the runs, and can by itself fail a check.", "Another cut of this face gives 1.52 J/m², as the mean of its two sides.", "The remaining notes are on the crystal's structure and ground state.", "The ground state's moments on uranium are the spins alone, without the orbital moments that spin–orbit coupling brings. The real moments on uranium, and their order, may be quite different, and in many such metals they vanish.", "In its magnetic order, a distortion strains the crystal by up to 0.3% and shifts atoms by up to 0.02 Å, which is averaged out in the structure that is given.", "Spin–orbit coupling takes the ground state's density of states at the Fermi level from 0.36 to 0.44 per eV per atom."]}, "run_times": {"this_property": ["The learned potential PET-OMat, first guess at the structure, which DFT may not use (10 atoms): 7 s on 4 vCPUs (AMD EPYC).", "The learned potential PET-OMat, screening and relaxations of candidate slabs, 4 runs (at most 96 atoms): from 25 s (1 face) to 3.0 min (12 faces) on 16 vCPUs, summing to 5.6 min.", "r²SCAN relaxation in a fixed cell (50 atoms, 20 k-points, spin-polarised, cell with vacuum, 8 steps): 3.4 min on 16 vCPUs (AMD EPYC).", "r²SCAN single point, 5 runs (spin-polarised): from 1.8 min (10 atoms, 1,521 k-points) to 6.3 min (50 atoms, 42 k-points, cell with vacuum) on 16 vCPUs (AMD EPYC), summing to 16 min.", "r²SCAN relaxation in a fixed cell, 3 runs (spin-polarised, cell with vacuum): from 12 min (20 atoms, 81 k-points, 6 steps) to 88 min (60 atoms, 25 k-points, 7 steps) on 16 vCPUs (AMD EPYC), summing to 2.3 h.", "r²SCAN single point, 2 runs (spin-polarised, cell with vacuum): 8.7 min (20 atoms, 169 k-points) and 35 min (40 atoms, 78 k-points) on 16 vCPUs (AMD EPYC).", "r²SCAN single point (60 atoms, 49 k-points, spin-polarised, cell with vacuum): 3.0 h on 32 vCPUs (Intel Xeon).", "r²SCAN single point, with its SCF unconverged (60 atoms, 49 k-points, spin-polarised, cell with vacuum): 52 min on 16 vCPUs (AMD EPYC).", "Together these used 164 vCPU-hours.", "These runs were for 4 cuts of its faces together."]}}